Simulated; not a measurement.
{"formula": "Nb3Ga2N", "space_group": "P4_132", "property": "electric field gradients and quadrupole couplings", "method": {"name": "r²SCAN", "program": "dft", "known_error": "In our tests on 74 crystals, 83 quadrupole couplings of various elements lay typically 10% from the measured ones, and within 25% four times in five, though small ones can be far off."}, "notes": ["The gradients are for atoms at rest. Vzz is the tensor's principal value of largest size. A coupling is the size of eQVzz/h, for the isotope's tabulated quadrupole moment Q (Stone, IAEA, INDC(NDS)-0833, 2021)."], "caution": "Some of these results are doubtful; see the notes after them.", "structure": {"cell": {"a": 7.004}, "sites": [["Nb", "12d", 0.125, 0.2047, 0.4547], ["Ga", "8c", 0.0695, 0.0695, 0.0695], ["N", "4a", 0.375, 0.375, 0.375]], "relaxed_in": "r²SCAN", "starting_structure": "a calculated one from the Alexandria database"}, "values": {"sites": {"Nb": {"Vzz_1e21_V_per_m2": 10.3, "asymmetry": 0.63, "isotope": "93Nb", "quadrupole_coupling_size_MHz": 79.4, "highest_NQR_line_MHz": 12.8}, "Ga": {"Vzz_1e21_V_per_m2": -4.89, "asymmetry": 0.0, "Vzz_axis": "along ⟨111⟩", "isotope": "69Ga", "quadrupole_coupling_size_MHz": 20.2, "highest_NQR_line_MHz": 10.1}, "N": {"Vzz_1e21_V_per_m2": -0.9, "asymmetry": 0.0, "isotope": "14N", "quadrupole_coupling_size_MHz": 0.443, "highest_NQR_line_MHz": 0.332}}}, "ground_state": {"method": "r²SCAN", "program": "dft", "energy_above_hull_meV_per_atom": 0, "magnetic_order": "none"}, "notes_on_the_results": {"notes": ["Among the atoms of Ga, Vzz lies along 4 different directions.", "By Löwdin's projections, Ga's p orbital along the axis of Vzz holds 0.88 electrons, and the two across it 0.76 each on average. These counts move charge from anions to cations, so they compare only between sites with like neighbours, and to about 0.03 electron. In our tests an imbalance of under 0.2 electron followed the gradient poorly.", "At Nb and N, a coarser mesh of k-points may change the gradient by up to a quarter, or by 0.04 × 10²¹ V/m² where it is small."]}, "run_times": {"this_property": ["r²SCAN single point with electric field gradients (24 atoms, 9×9×9 k-mesh): 21 s on 16 vCPUs (AMD EPYC).", "r²SCAN single point with electric field gradients (24 atoms, 256 k-points): 79 s on 4 vCPUs (Intel Xeon).", "r²SCAN single point (24 atoms, 256 k-points): 1.9 min on 4 vCPUs (Intel Xeon).", "Together these used 18 vCPU-minutes."]}}